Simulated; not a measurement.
{"formula": "Zn4V2O9", "space_group": "P2_1", "property": "point defect", "of": {"defect": "Zn on V's site", "site": ["V", "2a", 0.144, 0.1748, 0.0035]}, "method": {"name": "r²SCAN supercell at one k-point, searched from several starting structures in PBEsol, relaxed in VASP, given its energies by single points in our DFT code, corrected for its size, and set against HSE06's band edges", "program": "VASP 6.6.1 for the supercells' structures, with our DFT code for their energies, our DFT code for the band edges and the permittivity, and pydefect 0.10.1 for the correction", "known_error": "This sort of defect wasn't checked systematically, but donors' levels deeper than 0.1 eV were 0.4 eV from measured ones on average, and anion vacancies' 0.6 eV, and localised holes were up to 0.8 eV too deep; formation energies were 0.5 eV off for Schottky and Frenkel pairs, nearly all in halides, and a like calculation of neutral oxygen vacancies was 0.8 eV off. All those tests but the oxygen vacancies' had VASP's energies for the supercells, and not our DFT code's. The cells weren't relaxed again in our DFT code, which would usually change the energies only slightly. A capture's relaxation and emission peak are more sensitive to that."}, "notes": ["The remaining notes are on the crystal's structure and ground state.", "In our tests on thirteen oxides of pentavalent V, the gap in r²SCAN was from 13% narrower than the measured one to 30% wider, and more often wider."], "caution": "Some of these results are doubtful; see the notes after them.", "structure": {"cell": {"a": 9.668, "b": 8.135, "c": 10.326, "beta": 117.27}, "sites": [["Zn", "2a", 0.0635, 0, 0.2366], ["Zn", "2a", 0.0664, 0.3882, 0.2273], ["Zn", "2a", 0.1936, 0.7517, 0.0823], ["Zn", "2a", 0.2518, 0.0068, 0.7402], ["Zn", "2a", 0.2607, 0.3816, 0.7376], ["Zn", "2a", 0.285, 0.7031, 0.3885], ["Zn", "2a", 0.3976, 0.4536, 0.2069], ["Zn", "2a", 0.4403, 0.0301, 0.2824], ["V", "2a", 0.0425, 0.7037, 0.5565], ["V", "2a", 0.144, 0.1748, 0.0035], ["V", "2a", 0.3598, 0.1894, 0.5202], ["V", "2a", 0.4678, 0.6776, 0.9696], ["O", "2a", 0.0115, 0.1824, 0.0794], ["O", "2a", 0.0581, 0.878, 0.6616], ["O", "2a", 0.0796, 0.5307, 0.6683], ["O", "2a", 0.0716, 0.3144, 0.8707], ["O", "2a", 0.131, 0.1964, 0.6013], ["O", "2a", 0.1377, 0.9768, 0.9455], ["O", "2a", 0.1848, 0.718, 0.5096], ["O", "2a", 0.1863, 0.1892, 0.3658], ["O", "2a", 0.2214, 0.5411, 0.2342], ["O", "2a", 0.2591, 0.8911, 0.2555], ["O", "2a", 0.3205, 0.2277, 0.1486], ["O", "2a", 0.3456, 0.195, 0.8852], ["O", "2a", 0.3461, 0.6294, 0.0454], ["O", "2a", 0.3825, 0.3713, 0.6076], ["O", "2a", 0.3972, 0.0253, 0.6404], ["O", "2a", 0.4154, 0.8555, 0.878], ["O", "2a", 0.4482, 0.5263, 0.8454], ["O", "2a", 0.4987, 0.1765, 0.4597]], "relaxed_in": "r²SCAN", "starting_structure": "a measured one from the Crystallography Open Database"}, "values": {"host_band_gap_eV": 3.99, "stable_charges": null, "transition_levels": [{"charges": "+2/+1", "above_valence_band_eV": null, "below_conduction_band_eV": null}, {"charges": "+1/0", "above_valence_band_eV": null, "below_conduction_band_eV": null}, {"charges": "0/-2", "above_valence_band_eV": null, "below_conduction_band_eV": null}, {"charges": "-2/-3", "above_valence_band_eV": 1.82, "below_conduction_band_eV": 2.17, "kind": "hole localised at the defect"}], "formation_energy_with_fermi_level_at_valence_band_top_eV": {"+2": null, "+1": null, "0": 4.83, "-2": 7.76, "-3": 9.59}, "formation_energy_with_fermi_level_in_mid_gap_eV": 3.6, "growth_for_these_energies": {"favours_the_defect": "most", "chemical_potentials_from_elements_at_0_K_eV": {"Zn": -2.17, "V": -6.32}, "in_equilibrium_with": ["the phases into which the crystal would decompose, in its place", "O₂ gas at 1000 K and 1 bar", "solid ZnO from the Materials Project"]}, "opposite_growth": {"chemical_potentials_from_elements_at_0_K_eV": {"Zn": -0.99, "V": -3.36}, "in_equilibrium_with": ["the phases into which the crystal would decompose, in its place", "solid ZnO from the Materials Project", "solid V₅O₉"], "adds_to_formation_energy_eV": 1.78}, "unpaired_electrons": {"+2": 3, "+1": 0, "0": 1, "-2": 1, "-3": 0}, "capture_of_a_carrier": {"charge_before": -2, "captures": "electron", "zero_phonon_line_eV": 2.17, "relaxation_energy_eV": 0.72, "mean_phonon_energy_meV": 51, "huang_rhys_factor": 14.1, "classical_barrier_to_nonradiative_capture_eV": 0.73, "emission_peak_if_radiative_eV": 1.45, "emission_width_at_300_K_eV": 0.52}}, "ground_state": {"method": "r²SCAN", "program": "our DFT code", "energy_above_hull_meV_per_atom": 8, "magnetic_order": "none"}, "notes_on_the_results": {"notes": ["Charges from +3 to −3 were calculated, in a supercell of 120 atoms whose images lie 10.4 Å apart. There, at one mean-value k-point, away from Γ, VASP relaxed 29 defect structures with PBEsol, and then, with r²SCAN, the best at each charge that the defect held. A relaxation stops, often at its first step in the second functional, once it is predicted to gain under 4 meV more in the first or 8 meV in the second, and that gain is counted. One that runs out of steps may have up to 50 meV left. The size correction (after Kumagai and Oba) uses a static permittivity of 10.6 to 14.1 by axis. Of three sites it is on the one that is lowest at a charge of −3, by 0.37 and 1.15 eV in PBEsol. Its other charges were started only there, and on another site its levels may differ. Of the four sites that V has, only three were calculated.", "Aligned by the mean electrostatic potential, HSE06's valence-band top lies 0.80 eV below r²SCAN's, and its conduction-band bottom 0.51 eV above r²SCAN's, whose gap is 2.68 eV with the supercell's settings. Unless it is said below, a deep level stays put while those edges move, so its depth changes by that edge's shift.", "The formation energies and levels are from single points in our DFT code with r²SCAN, at the same k-point, on the structures that VASP relaxed: the perfect cell's and the defect's at charges of +3, +2, +1, 0, −1, −2 and −3, and also as the trapped hole distorts it. The elements' energies are our DFT code's too, as the chemical potentials are. The structures, the spins, the orbitals that decide which states count and the relaxation that follows a capture are VASP's. So are r²SCAN's own gap and band edges above, and the energy by which the perfect crystal traps a carrier, which therefore compares only roughly with the energies here.", "The level (0/−2) isn't settled, since if the localised hole comes out too deep, it comes out too near the valence band. The crossing (0/−3) doesn't depend on that, and lies 1.59 eV above the valence-band top. At the level (−2/−3) the hole is localised on a single O (one with 3 Zn neighbours). Its energy is taken from the orbital that it empties, in the distorted cell with that orbital filled, since r²SCAN would spread it out, and moves with the valence-band top from r²SCAN to HSE06. It isn't clear whether one of its orbitals shifts with a band edge from r²SCAN to HSE06, which leaves its donor level (between 3.06 and 3.46 eV below the conduction-band bottom) unsettled.", "At a charge of −3, it has 4 O at 1.91 to 2.01 Å, where V had 4 O at 1.67 to 1.78 Å. At a charge of 0, with one unpaired electron and 87% of the atoms' spin on two O, it has 3 O at 1.80 to 1.99 Å, where V had 4 O at 1.67 to 1.78 Å (of which 1 O is now 2.42 Å away), and lies 0.5 Å off the site, and one O atom has moved 1.2 Å off its site. At a charge of +2, with three unpaired electrons and 54% of the atoms' spin on two O, it has 4 O at 1.84 to 2.23 Å, where V had 4 O at 1.67 to 1.78 Å (of which 1 O is now 2.99 Å away), and lies 1.1 Å off the site, and one O atom has moved 1.2 Å off its site. At a charge of −2 the defect has the localised hole. 68% of its orbital is on one O, with 10% on one Zn nearby. The O's 3 bonds to Zn, of 1.83 to 1.96 Å, lengthen by between 0.01 and 0.24 Å.", "These energies put the crystal 8 meV per atom above its competing phases of other formulas, which is within the functional's error, so it is taken as level with them, which narrows the chemical potentials' range or fixes them.", "At a charge of −2 the defect can capture an electron from the conduction-band bottom, which frees 2.17 eV. The atoms then move, by 2.8 amu^½ Å in mass-weighted distance, and give 0.72 eV to phonons, so the emission peaks at 1.45 eV. Of that relaxation, 0.28 eV is the correction for the cell's size, mostly for the ions' polarisation beyond it. The motion and its forces are only those within the cell. By the forces that set off that motion, the phonons' mean energy is 51 meV, and so the Huang–Rhys factor is 14. That makes the band 0.45 eV wide at half its height in the cold, and 0.52 eV at 300 K. The two states' parabolas cross 0.73 eV up, which is the classical barrier to capture without light. Any error in HSE06's gap passes into these energies. Stiff modes rule the phonons' mean energy, so the Huang–Rhys factor is a lower bound. The electron is taken from its band's edge, though by this method it first traps itself in this crystal, by 0.64 eV, which would lower the zero-phonon line by as much. In our tests in GaN, this method's emission peaks were 0.15 to 0.9 eV too low.", "This method gives each carrier all of its band edge's move from r²SCAN to HSE06, or none of it, though a carrier may really take a part. Carriers that several atoms near the defect share are given none, which may leave the calculated state too low at a charge of +3, +2, +1, 0 and −1. Carriers in a wide orbital are given all of it, which raises the calculated state by 1.6 eV at a charge of +3, and may be too much. So the energy at a charge of +3, +2, +1 or −1 turns on that, and isn't settled. That leaves the list of stable charges and the level (+2/0) unsettled.", "The closed shell at a charge of +1 came out unstable beside a stable open one, from whose structure it wasn't started. So a lower form or spin of it may have been missed, and its energy and levels aren't settled. By this method a hole also traps itself in the perfect crystal, by 0.64 eV, so no more than the rest of its depth binds it to the defect.", "These numbers aren't settled, and are only for information. The charges that came out stable are +2, 0, −2 and −3. With the Fermi level at the valence-band top, the formation energy came out at 5.10 eV at a charge of +3, 2.96 eV at +2, 4.48 eV at +1 and 6.51 eV at −1. Counted from the valence-band top, the runs put the level (+2/0) at 0.94 eV and the level (0/−2) at 1.47 eV.", "O₂ is taken as no richer than at 1000 K and 1 bar, and all else is at 0 K. With the Fermi level less than 0.80 eV below the conduction-band bottom its energy is below zero, so it would form until it had pushed the Fermi level back.", "By this method, the last hole at a charge of +1 is bound hardly more deeply, if at all, than one that traps itself in the perfect crystal, which gains 0.64 eV with its self-interaction avoided. So it may belong or pass to the host, and that charge may not be stable. Its structure at a charge of +1 isn't described here, and may differ by bonds that are broken or made. Each charge's spin was chosen in PBEsol, at a k-point that splits degenerate levels, so a higher one may be the true one. Only the nearest neighbours are listed, so longer bonds may be left out. In such a compound of V, HSE06's gap may be too wide as well as too narrow, and the levels' depths err with it. The edges' error also passes into the formation energies of charged states, and of those with a shallow or localised carrier."]}, "run_times": {"this_property": ["Our DFT code, r²SCAN single point, 10 runs: from 45 s (60 atoms, 16 k-points) to 7.7 min (120 atoms, 1 k-point, spin-polarised, charged cell) on 4 vCPUs (Intel Xeon), summing to 37 min.", "Our DFT code, HSE06 single point with band energies (60 atoms, 20 k-points, bands at 2 k-points): 34 min on 32 vCPUs (AMD EPYC).", "Our DFT code, r²SCAN single point with band energies, 2 runs (60 atoms, 30 k-points): 80 s (bands at 4 k-points) and 2.8 min (bands at 12 k-points) on 4 vCPUs.", "Our DFT code, r²SCAN DFPT Γ-point phonons, permittivity and Born charges with their ground state (60 atoms, 24 k-points, further k-points of its own for the field's response): 14 min on 16 vCPUs (AMD EPYC).", "pydefect, finite-size charge corrections, 42 runs: 2 to 9 s each on 4 vCPUs, summing to 2.0 min.", "Its runs, timed or not, include those on the perfect crystal, and any on an element, but not those behind its hull of competing phases."]}}